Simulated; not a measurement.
{"formula": "PtAs2", "space_group": "Pa-3", "property": "sound speeds, the Debye temperature, and rough estimates of the thermal conductivity", "method": {"name": "Christoffel's equation for sound, starting from the crystal as relaxed in BEEF-vdW", "program": "VASP 6.6.1", "run_in": "BEEF-vdW", "by_quantity": ["Debye temperature, longitudinal speed of sound, transverse speed of sound: BEEF-vdW, from the elastic constants"], "in_general": "The elastic constants, from strained cells in the ground state's own method, give the speeds and the Debye temperature. Cahill's model gives the conductivity of a glass, and Slack's formula a rough one for the crystal, with no scattering calculated and the anharmonicity guessed from Poisson's ratio. In our test on 51 measured crystals, with r²SCAN's elastic constants, Slack's was typically off by a factor of 2.6, either way. The ground state's own program gives the stresses. Our own scripts fit the elastic constants to them, and apply the published formulas."}, "values": {"longitudinal_sound_speed_of_a_polycrystal_in_km/s": 4.7, "shear_sound_speed_of_a_polycrystal_in_km/s": 2.76, "Debye_mean_of_the_sound_speeds_in_km/s": 3.04, "highest_sound_speed_in_any_direction_in_km/s": 5.1, "lowest_sound_speed_in_any_direction_in_km/s": 2.47, "acoustic_impedance_of_a_polycrystal_in_MRayl": 47.3, "Debye_temperature_from_the_elastic_constants_in_K": 339, "least_lattice_thermal_conductivity_at_300_K_by_Cahill's_model_in_W/(m_K)": 0.74, "lattice_thermal_conductivity_at_300_K_by_Slack's_formula_in_W/(m_K)": null}, "structure": {"cell": {"a": 6.104}, "sites": [["Pt", "4a", 0, 0, 0], ["As", "8c", 0.384, 0.384, 0.384]], "relaxed_in": "BEEF-vdW", "starting_structure": "a measured one from the Crystallography Open Database"}, "notes_on_the_results": {"notes": ["Sound, from the elastic constants by VASP's BEEF-vdW: in a polycrystal 4.70 km/s lengthwise and 2.76 in shear, from a bulk modulus of 120 GPa, a shear modulus of 76.7 GPa and a density of 10.07 g/cm³. Its acoustic impedance is 47.3 MRayl.", "The three waves' speeds in km/s are 5.10, 2.47 and 2.47 along a. Over all directions they range from 2.47 to 5.10.", "Debye temperature: 339 K, from a mean speed of 3.04 km/s, which is over the single crystal's directions and weights the slowest waves most.", "Cahill's model gives 0.74 W/(m K) at 300 K for the conductivity that its lattice would have as a glass, which is roughly the least that it could have.", "In BEEF-vdW it is a metal, whose electrons carry and scatter heat, so Slack's estimate is left out."]}, "run_times": {"this_calculation": ["The learned potential PET-OMat, finite-difference Hessian to precondition DFT's relaxation, 2 runs (12 atoms): 11 to 12 s each on 4 vCPUs (AMD EPYC).", "VASP, BEEF-vdW relaxation in a fixed cell for the elastic constants, 2 runs (12 atoms, 10×10×10 k-mesh, 3 steps): 43 to 48 min each on 16 vCPUs (AMD EPYC).", "Together these used 24 vCPU-hours."]}}